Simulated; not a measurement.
{"formula": "ZnB2S4O16", "space_group": "P2_1/c", "property": "large polarons", "method": {"name": "r²SCAN, by Fröhlich's model and Feynman's solution of it, from the band masses, the Born charges and the vibrations at Γ", "program": "dft", "known_error": "In our tests on six simple semiconductors and halides, the electrons' coupling lay within 20% of the value that follows from measurements in five (listed by Devreese, arXiv:cond-mat/0004497) and was half of it in CuCl (whose measured phonon we took from memory), and holes, edges of d or f bands and compounds of Pb, Bi or Po weren't tested."}, "notes": ["Masses are in electron masses, at the polar phonons' energy from each band edge, and α is the Fröhlich coupling. The model leaves out short-range forces, which can trap a carrier whatever its α.", "The remaining notes are on the crystal's structure and ground state.", "The gap in r²SCAN is typically 20 to 30% too narrow, by our tests."], "caution": "Some of these results are doubtful; see the notes after them.", "values": {"electron_frohlich_coupling": 2.81, "electron_polaron_binding_meV": 214, "electron_polaron_mass_m_e": 1.3, "hole_frohlich_coupling": 10.5, "hole_polaron_binding_meV": null, "hole_polaron_mass_m_e": null, "mean_longitudinal_polar_phonon_meV": 73}, "structure": {"cell": {"a": 7.872, "b": 8.128, "c": 9.633, "beta": 118.6}, "sites": [["Zn", "2a", 0, 0, 0], ["B", "4e", 0.2813, 0.0524, 0.6288], ["S", "4e", 0.0021, 0.6243, 0.1662], ["S", "4e", 0.4453, 0.1482, 0.1674], ["O", "4e", -0.0001, 0.1329, 0.186], ["O", "4e", 0.0622, 0.7285, 0.619], ["O", "4e", 0.1268, 0.021, 0.6724], ["O", "4e", 0.2023, 0.0741, 0.4566], ["O", "4e", 0.2868, 0.0326, 0.088], ["O", "4e", 0.3697, 0.2024, 0.7181], ["O", "4e", 0.4187, 0.5809, 0.1666], ["O", "4e", 0.4525, 0.6917, 0.415]], "relaxed_in": "r²SCAN", "starting_structure": "a calculated one from the Open Quantum Materials Database"}, "ground_state": {"method": "r²SCAN", "program": "dft", "energy_above_hull_meV_per_atom": 0, "magnetic_order": "none"}, "notes_on_the_results": {"notes": ["ε∞ is 2.49 and ε₀ is 5.45, and 1/ε∞ − 1/ε₀, as a mean over directions, is 0.218. The longitudinal polar modes that screen most lie between 19 and 171 meV. One mean stands for them only roughly.", "Electrons, at Γ: the conductivity mass is 0.74, and α uses ⟨√m⟩² = 0.75. Summed over the polar modes, α is 2.81, and with a mean phonon of 73 meV the length √(ħ/2mω) is 8.3 Å. The polaron is bound by 214 meV, and its mass is 1.3.", "Holes, at Γ: the conductivity mass is 8.2, and α uses ⟨√m⟩² = 10. Summed over the polar modes, α is 10.48, and with a mean phonon of 71 meV the length √(ħ/2mω) is 2.3 Å. The polaron is bound by 1030 meV, and its mass is 2100. With the band's anisotropy, the coupling is taken to add to the polaron's mass as α = 11.74 would in a round band. By direction and band, the masses run from about 5.6 to 43 or more, so one mass stands for them only roughly. The polaron's binding and mass count as no value, since so strongly coupled a carrier may well trap itself and hop, which a large polaron's model doesn't describe."]}, "run_times": {"this_property": ["r²SCAN DFPT Γ-point phonons, permittivity and Born charges with their ground state (46 atoms, 3×3×3 k-mesh, further k-points of its own for the field's response): 3.8 min on 16 vCPUs (Intel Xeon).", "r²SCAN single point with band energies (46 atoms, 3×3×3 k-mesh, bands at 105 k-points): 78 s on 16 vCPUs (Intel Xeon).", "Together these used 82 vCPU-minutes."]}}